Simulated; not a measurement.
{"formula": "SrTiSiO5", "space_group": "C2/c", "property": "point defect", "of": {"defect": "Si on Ti's site"}, "method": {"name": "HSE06 supercell at one k-point, with the atoms held where r²SCAN left them after a search in PBEsol, and corrected for its size", "program": "VASP 6.6.1, with our DFT code for the band gap and the permittivities, and pydefect 0.10.1 for the correction"}, "notes": ["Charges from +2 to −2 were calculated, in a supercell of 80 atoms whose images lie 10.0 Å apart. There, at one mean-value k-point, away from Γ, VASP relaxed 16 defect structures with PBEsol, and then, with r²SCAN, the best at each charge that the defect held. A relaxation stops, often at its first step in the second functional, once it is predicted to gain under 4 meV more in the first or 8 meV in the second, and that gain is counted. One that runs out of steps may have up to 50 meV left. The size correction (after Kumagai and Oba) uses a static permittivity of 15 to over 200 by axis.", "An electron that might trap itself beside it wasn't sought. This Si has no valence electron left to give once the defect's charge is 0, so at +2 the further holes are on the host's atoms. Only the nearest neighbours are listed, so longer bonds may be left out.", "In such a compound of Ti, HSE06's gap may be too wide as well as too narrow, and the levels' depths err with it.", "The remaining notes are on the crystal's structure and ground state.", "In a wide-gap oxide of Ti, V, Nb, Ta, Mo or W, the gap in r²SCAN is typically 0 to 15% below the measured edge of absorption, by our tests."], "caution": "Some of these results are doubtful; see the notes after them.", "structure": {"cell": {"a": 6.701, "b": 8.917, "c": 7.115, "beta": 113.64}, "sites": [["Sr", "4e", 0, 0.3314, 0.25], ["Ti", "4a", 0, 0, 0], ["Si", "4e", 0, 0.6858, 0.25], ["O", "4e", 0, 0.0611, 0.25], ["O", "8f", 0.0929, 0.2091, 0.6133], ["O", "8f", 0.1892, 0.4262, 0.9047]], "relaxed_in": "r²SCAN", "starting_structure": "a calculated one from the Alexandria database"}, "values": {"host_band_gap_eV": 4.52, "stable_charges": null, "transition_levels": [{"charges": "+2/0", "above_valence_band_eV": null, "below_conduction_band_eV": null}]}, "ground_state": {"method": "r²SCAN", "program": "our DFT code", "energy_above_hull_meV_per_atom": 4, "magnetic_order": "none"}, "notes_on_the_results": {"notes": ["VASP then ran HSE06 on three of the defect's structures and on the perfect cell, with the atoms held. Those are the states that were stable in r²SCAN or might become so, and the hybrid hasn't tested any other charge. The valence-band top is the perfect cell's highest level, moved by r²SCAN's step from its k-point to the true top, and the gap of 4.5 eV is HSE06's by our DFT code.", "The study in r²SCAN has these doubts. At a charge of +1, but for the move of the valence-band top to HSE06's, holes are bound hardly more deeply than in the perfect crystal, if at all, and may lie on the host. So that charge isn't counted. Whether a charge more positive than 0 is stable isn't known, since that turns on an energy that this method can't give. The hybrid ran only on its structures, so a level beside a charge of +1 isn't settled here either.", "As the Fermi level rises through the gap, the defect's charge seems to go from +2 to 0. (+2/0) isn't settled, and came out 1.17 eV above the valence-band top and 3.35 eV below the conduction-band bottom. It takes more than one electron at once, but there the charge +1 lies 0.10 eV higher, so near that a negative U isn't shown. No negative state was found to be stable in the gap.", "Counting from the valence-band top, the study from r²SCAN's energies, in the same gap, has (+2/+1) at 0.88 eV; (+1/0) at 1.10 eV. Not all of that study's levels are settled.", "At a charge of 0, it has 6 O at 1.72 to 1.90 Å, where Ti had 6 O at 1.86 to 2.03 Å. At a charge of +2, it has 5 O at 1.61 to 1.87 Å, where Ti had 6 O at 1.86 to 2.03 Å (of which 1 O is now 2.28 Å away), and lies 0.4 Å off the site, and one O atom has moved 0.9 Å off its site, and two O have formed a bond of 1.52 Å.", "At a charge of +2, HSE06 leaves a force of 1.1 eV/Å, net of any in the perfect cell, on an atom, so that state might gain up to some tenths of an eV by relaxing."], "on_the_method": {"known_error": "This sort of defect wasn't checked systematically, but donors' levels deeper than 0.1 eV were 0.3 eV from measured ones on average, and anion vacancies' 0.5 eV."}}, "run_times": {"this_property": ["Our DFT code, r²SCAN single point (16 atoms, 48 k-points): 9 s on 4 vCPUs (AMD EPYC).", "Our DFT code, HSE06 single point with band energies (16 atoms, 30 k-points, bands at 5 k-points): 71 s on 16 vCPUs (AMD EPYC).", "Our DFT code, r²SCAN single point with band energies (16 atoms, 120 k-points, bands at 4 k-points): 14 s on 4 vCPUs (AMD EPYC).", "Our DFT code, r²SCAN DFPT Γ-point phonons, permittivity and Born charges with their ground state (16 atoms, 48 k-points, further k-points of its own for the field's response): 31 s on 16 vCPUs (AMD EPYC).", "Our DFT code, r²SCAN DFPT Γ-point phonons with their ground state (16 atoms, 192 k-points): 63 s on 16 vCPUs (AMD EPYC).", "pydefect, finite-size charge corrections, 17 runs: 3 to 4 s each on 4 vCPUs (Intel Xeon), summing to 55 s.", "Its runs, timed or not, include those on the perfect crystal, and the semilocal search for the defect's structures."]}}